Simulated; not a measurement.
{"formula": "BaAgScSe2S", "space_group": "Cmcm", "property": "effective masses", "method": {"name": "r²SCAN without spin–orbit coupling or phonons, as the bare bands' conductivity masses, averaged over each edge's carriers at 300 K", "program": "The DFT code and BoltzTraP2 26.3.1", "known_error": "In our tests against HSE06 with spin–orbit coupling, r²SCAN's mean masses were 8% off for the electrons of 12 semiconductors and 13% off for the holes of nine, which were mostly too light."}, "notes": ["A carrier's mass is the harmonic mean over directions.", "The distance to the next band is the least at one k-point, among the states within 0.1 eV of the edge.", "Coordinates of k are in the reciprocal axes of the conventional cell.", "The remaining notes are on the crystal's structure and ground state.", "r²SCAN puts Cu's and Ag's filled d levels too high, so such a compound's gap is typically 0.6 to 1.1 eV too narrow, and can close."], "values": {"electron_mass_mₑ": 0.84, "electron_masses_by_direction_mₑ": {"along a": 0.44, "along b": 1.4, "along c": 1.6}, "electron_density_of_states_mass_mₑ": 0.93, "effective_density_of_conduction_states_at_300_K_per_cm3": 2.3e+19, "conduction_bottom_at": "zone-boundary point k = (0, 1, 0)", "distance_to_the_next_conduction_band_eV": 0.13, "hole_mass_mₑ": 0.64, "hole_masses_by_direction_mₑ": {"along a": 0.33, "along c": 1.1, "along b": 1.3}, "hole_density_of_states_mass_mₑ": 0.7, "effective_density_of_valence_states_at_300_K_per_cm3": 1.5e+19, "valence_top_at": "Γ", "distance_to_the_next_valence_band_eV": 0.1}, "structure": {"cell": {"a": 4.128, "b": 13.906, "c": 10.249}, "sites": [["Ag", "4c", 0, 0.47, 0.25], ["Ba", "4c", 0, 0.7429, 0.25], ["Sc", "4a", 0, 0, 0], ["Se", "8f", 0, 0.3674, 0.0411], ["S", "4c", 0, 0.0711, 0.25]], "relaxed_in": "r²SCAN", "starting_structure": "a calculated one from the Open Quantum Materials Database"}, "ground_state": {"method": "r²SCAN", "program": "dft", "energy_above_hull_meV_per_atom": 35, "magnetic_order": "none"}, "run_times": {"this_property": ["r²SCAN single point with band energies (12 atoms, 48 k-points, bands at 42 k-points): 20 s on 4 vCPUs (AMD EPYC).", "r²SCAN single point with band energies, 5 runs (12 atoms, 48 k-points): from 12 s (bands at 89 k-points) to 17 s (bands at 320 k-points) on 16 vCPUs (AMD EPYC), summing to 74 s.", "BoltzTraP2, band interpolation and Boltzmann transport (12 atoms, 6 bands, 464 irreducible k-points): 16 s on 4 vCPUs (AMD EPYC).", "Together these used 22 vCPU-minutes."]}}